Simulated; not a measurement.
{"formula": "Rb2Bi2US6", "space_group": "C2/m", "property": "magnetic ordering temperature, exchange couplings and magnons", "method": {"name": "r²SCAN+rVV10 fit to collinear orders' energies, with a classical Monte Carlo", "program": "The DFT code and UppASD 6.0.2", "known_error": "Our tests had too few crystals with such spins to give its error."}, "notes": ["These values belong to the calculated collinear order, which may well not be the real one, and another order would have others.", "The couplings are from the energies of collinear orders, with the relaxed crystal held. 10 runs were made, in cells of up to 22 atoms. The k-meshes have 16 to 20 points.", "The Curie–Weiss temperature is much rougher than an ordering temperature, and can have the wrong sign where couplings compete.", "With the same couplings, quantum spins S would have mean-field and Curie–Weiss temperatures (S + 1)/S times as large as these classical ones.", "The remaining notes are on the crystal's structure and ground state.", "A partly filled 5f shell has several states in r²SCAN, and a calculation can end in one that is up to 0.1 eV per atom above the lowest, with another gap and another ranking of the magnetic orders.", "The ground state's moments on uranium are the spins alone, without the orbital moments that spin–orbit coupling brings. The real moments on uranium, and their order, may be quite different, or they may vanish.", "r²SCAN puts the filled 5f levels of uranium too high and the empty ones too low, so the real gap may be much wider than r²SCAN's.", "The ground state's two gaps alone don't show whether spin–orbit coupling has inverted the bands.", "With spin–orbit coupling a gap in r²SCAN+rVV10 is usually too narrow, unless the bands are inverted, so it needn't be nearer the real one than the gap without.", "r²SCAN+rVV10 can choose the wrong magnetic order, or give one to a crystal that really has none."], "caution": "Some of these results are doubtful; see the notes after them.", "values": {"neel_temperature_K": null}, "structure": {"cell": {"a": 7.08, "b": 12.184, "c": 8.125, "beta": 107.36}, "sites": [["Rb", "4g", 0, 0.1708, 0], ["Bi", "4h", 0, 0.3319, 0.5], ["U", "2c", 0, 0, 0.5], ["S", "4i", 0.253, 0, 0.3068], ["S", "8j", 0.2293, 0.1618, 0.6953]], "relaxed_in": "r²SCAN+rVV10", "starting_structure": "a calculated one from the Alexandria database"}, "ground_state": {"method": "r²SCAN+rVV10", "program": "dft", "energy_above_hull_meV_per_atom": 0, "magnetic_order": "antiferromagnetic"}, "notes_on_the_results": {"notes": ["Because of the f moments of U, none of the figures below is given as a value.", "They are fitted to E = −Σ J e·e over pairs of unit vectors, so a positive J favours parallel spins. There are 4 couplings, out to 9.0 Å, which take in those of longer bonds. Of the couplings, 1 is too small to tell from none, and taken as none. The fit misses the energies by 0.00 meV per spin, where those energies span 0.91 meV per spin. The spins are U 2.0 μB, by the orders' net moments. Spin–orbit coupling is left out, and the functional describes the f moments of U badly, so what follows may be far from the truth.", "The chief couplings in meV, each with the first atom's number of such neighbours and how their spins lie: U–U −0.23 (4 at 7.05 Å, opposed), −0.16 (2 at 7.08 Å, parallel), 0.00 (2 at 8.13 Å, opposed).", "All of one atom's couplings add up to: U +0.58 meV. In such a sum each counts as positive where it favours this order. In the model, parallel spins lie 0.90 meV per spin above this order, with the structure held.", "Cooled in UppASD, the model ends in a spiral or canted state, 0.03 meV per spin below this order. That gain is 10.2% of the cooled state's energy. In that state the U–U pairs at 7.05 Å that are opposed in this order have a mean cosine of −0.71, and the U–U pairs at 7.08 Å that are parallel in this order have a mean cosine of 0.00.", "In a classical Monte Carlo (UppASD) the cooled state orders at 0.80 K, against 2.5 K in mean field. That state isn't the collinear order that was calculated. In one direction its order has next to no stiffness, since its layers or chains are hardly coupled or since couplings cancel, and a lone layer or chain of such spins never quite orders. So the Monte Carlo's figure is only an estimate: the temperature at which the order spreads across the finite sample that was simulated, or across one of its layers. Whether and where the real crystal orders would depend on its anisotropy and on quantum fluctuations, which are left out. The Curie–Weiss temperature is −4.7 K for these classical spins.", "The remaining notes are on the crystal's structure and ground state.", "The spins lie 7.0 Å or more apart and hardly couple, so they would be paramagnetic at all but the lowest temperatures."]}, "run_times": {"this_property": ["r²SCAN+rVV10 single point, 10 runs (22 atoms, spin-polarised): from 17 s to 47 s (both of those: 20 k-points) on 16 vCPUs (Intel Xeon), summing to 4.7 min.", "UppASD, classical Heisenberg Monte Carlo temperature scan with the model's ground state (2 spins and 8 couplings per cell, supercells of some thousands of spins): 43 s on 16 vCPUs (AMD EPYC).", "Together these used 86 vCPU-minutes."]}}